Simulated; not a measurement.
{"series": "Binding of C₂H₈N₂, to give Cr(III) with n × ethylenediamine, at a net charge of +3", "what_changes": "the number of ligands, n", "about": "These values are gathered from the members' own records, and the series may have further members that aren't given here. A pair of members is compared in the methods that have both. The methods disagree on it if two put it in opposite orders, each by more than any stated margin, and it's otherwise too close to tell if one is within that margin. Signs are counted likewise. A percentage is null where the mean size is within the margin. Agreement between methods doesn't show that they're right.", "quantities": [{"quantity": "log₁₀ K of binding, with 12 outer waters", "methods_and_checks": ["Single points in def2-TZVPD and SMD water, with any CCSD(T) in a local approximation (DLPNO) and near its basis limit, on B3LYP-D4's structures and vibrations of the lowest forms that a learned potential proposed, at 25 °C. Any CCSD(T) has ωB97M-V's outer waters. All methods share their arrangements, which scatter by about 6 kJ/mol a solute, so small differences between members may be chance. Against 553 binding constants that were measured, or follow from measured constants, ωB97M-V's values with 12 outer waters were 2.5 powers of ten off on average (50% of their mean size), with a mean error of +1.8. The other methods' average misses were: PBE0-D3(BJ) 3.3, r²SCAN-D4 2.9, CCSD(T) 2.5 (on 131). Between like-charged cases that differ only in the ion or the ligand, the 2741 changes were off by 67% of their measured mean size, and 92% of the 1754 of a power of ten or more had the right sign. Within one oxidation state, the 2708 changes were off by 67% of their measured mean size, and 92% of the 1736 of a power of ten or more had the right sign. The check of ωB97M-V, whose marks were 2 powers of ten, 50% and 85%, was missed."], "members": [{"member": "n = 1", "note": "[Cr(H₂O)₆]³⁺ + C₂H₈N₂ ⇌ [Cr(C₂H₈N₂)(H₂O)₄]³⁺ + 2 H₂O. Its record lists a doubt.", "ωB97M-V": 11.1, "PBE0-D3(BJ)": 12.3, "r²SCAN-D4": 10.1}, {"member": "n = 2", "note": "[Cr(C₂H₈N₂)(H₂O)₄]³⁺ + C₂H₈N₂ ⇌ [Cr(C₂H₈N₂)₂(H₂O)₂]³⁺ + 2 H₂O. Its record lists a doubt.", "ωB97M-V": 10.9, "PBE0-D3(BJ)": 11.0, "r²SCAN-D4": 9.3}], "agreement": {"margin": 0.5, "all methods": {"on_each_member's_sign": {"agree": 2, "disagree": 0}, "on_each_pair's_order": {"agree": 0, "disagree": 0, "too_close_to_tell": 1}}, "PBE0-D3(BJ) against ωB97M-V": {"on_each_member's_sign": {"agree": 2, "disagree": 0}, "on_each_pair's_order": {"agree": 0, "disagree": 0, "too_close_to_tell": 1}, "mean_difference": 0.65, "mean_absolute_difference_as_percent_of_the_mean_size": 5.9, "mean_absolute_difference_in_changes_between_members_as_percent_of_their_mean_size": null}, "r²SCAN-D4 against ωB97M-V": {"on_each_member's_sign": {"agree": 2, "disagree": 0}, "on_each_pair's_order": {"agree": 0, "disagree": 0, "too_close_to_tell": 1}, "mean_difference": -1.3, "mean_absolute_difference_as_percent_of_the_mean_size": 11.8, "mean_absolute_difference_in_changes_between_members_as_percent_of_their_mean_size": null}}}, {"quantity": "log₁₀ K of binding, with no outer waters", "methods_and_checks": ["Single points in def2-TZVPD and SMD water, with any CCSD(T) in a local approximation (DLPNO) and near its basis limit, on B3LYP-D4's structures and vibrations of the lowest forms that a learned potential proposed, at 25 °C. Each species' form was chosen by ωB97M-V, allowing for outer waters, and so needn't be its lowest without them, or in another method. Against 553 binding constants that were measured, or follow from measured constants, ωB97M-V's values with no outer waters were 9.3 powers of ten off on average (185% of their mean size), with a mean error of +9.3. The other methods' average misses were: PBE0-D3(BJ) 10.0, r²SCAN-D4 10.1, LC-ωPBE-D3(BJ) 10.4, CCSD(T) 9.1 (on 188). Between like-charged cases that differ only in the ion or the ligand, the 2741 changes were off by 121% of their measured mean size, and 93% of the 1754 of a power of ten or more had the right sign. Within one oxidation state, the 2708 changes were off by 120% of their measured mean size, and 93% of the 1736 of a power of ten or more had the right sign. The check of ωB97M-V, whose marks were 2 powers of ten, 50% and 85%, was missed."], "members": [{"member": "n = 1", "note": "[Cr(H₂O)₆]³⁺ + C₂H₈N₂ ⇌ [Cr(C₂H₈N₂)(H₂O)₄]³⁺ + 2 H₂O. Its record lists a doubt.", "ωB97M-V": 18.0, "PBE0-D3(BJ)": 19.9, "r²SCAN-D4": 18.4, "LC-ωPBE-D3(BJ)": 21.2}, {"member": "n = 2", "note": "[Cr(C₂H₈N₂)(H₂O)₄]³⁺ + C₂H₈N₂ ⇌ [Cr(C₂H₈N₂)₂(H₂O)₂]³⁺ + 2 H₂O. Its record lists a doubt.", "ωB97M-V": 15.9, "PBE0-D3(BJ)": 17.5, "r²SCAN-D4": 15.9, "LC-ωPBE-D3(BJ)": 18.9}], "agreement": {"margin": 0.5, "all methods": {"on_each_member's_sign": {"agree": 2, "disagree": 0}, "on_each_pair's_order": {"agree": 1, "disagree": 0}}, "PBE0-D3(BJ) against ωB97M-V": {"on_each_member's_sign": {"agree": 2, "disagree": 0}, "on_each_pair's_order": {"agree": 1, "disagree": 0}, "mean_difference": 1.75, "mean_absolute_difference_as_percent_of_the_mean_size": 10.3, "mean_absolute_difference_in_changes_between_members_as_percent_of_their_mean_size": 14.3}, "r²SCAN-D4 against ωB97M-V": {"on_each_member's_sign": {"agree": 2, "disagree": 0}, "on_each_pair's_order": {"agree": 1, "disagree": 0}, "mean_difference": 0.2, "mean_absolute_difference_as_percent_of_the_mean_size": 1.2, "mean_absolute_difference_in_changes_between_members_as_percent_of_their_mean_size": 19.0}, "LC-ωPBE-D3(BJ) against ωB97M-V": {"on_each_member's_sign": {"agree": 2, "disagree": 0}, "on_each_pair's_order": {"agree": 1, "disagree": 0}, "mean_difference": 3.1, "mean_absolute_difference_as_percent_of_the_mean_size": 18.3, "mean_absolute_difference_in_changes_between_members_as_percent_of_their_mean_size": 9.5}}}, {"quantity": "the product's shortest bond from the centre to that ligand, in Å", "methods_and_checks": ["B3LYP-D4 in C-PCM water, with no outer waters. Each species' form was chosen by ωB97M-V, allowing for outer waters, and so needn't be its lowest without them, or in another method."], "members": [{"member": "n = 1", "note": "In [Cr(C₂H₈N₂)(H₂O)₄]³⁺.", "B3LYP-D4": 2.053}, {"member": "n = 2", "note": "In [Cr(C₂H₈N₂)₂(H₂O)₂]³⁺.", "B3LYP-D4": 2.064}]}]}